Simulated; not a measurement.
{"formula": "FeNiRhCu", "space_group": "F-43m", "property": "magnetic ground state among collinear orders", "method": {"name": "r²SCAN", "program": "dft", "known_error": "On metals of V to Ni other than oxides and halides in our tests, it told rightly whether a magnet has a net moment or is an antiferromagnet in 82 of 96, made strong magnets' net moments 14% too large on average, and gave moments to 13 of 22 that have no magnetic order. Its competing phases and elements may have used any of our builds. Put on one zero, their energies agreed within 0.13 meV per atom in nine of ten, but about one magnetic run in fifty ended in another state."}, "notes": ["The moments are spins alone, and a site's is that within a sphere whose radius is about 0.4 of its atom's shortest bond.", "Moments that are too large can reverse the polarisation's sign, as they do in iron.", "r²SCAN puts the magnetic metals Cr, Fe and Co too low in energy beside many of their compounds, so one that has been made can seem unstable, most of all where that element is among its competing phases.", "In our tests r²SCAN made most magnetic metals' net moments too large, a few by over half. A weak moment can be several times too large, and even a large one may not be real."], "caution": "Some of these results are doubtful; see the notes after them.", "values": {"magnetic_order": "ferromagnetic", "kind_of_order_is_decided_in_this_method": true, "net_moment_μB_per_formula_unit": 4.44, "magnetisation_T": 1.07, "site_moments_μB": {"Fe": 3.25, "Ni": 0.81, "Rh": 0.64}, "spin_polarisation_at_fermi_level_percent": -24, "list_of_orders": [{"order": "parallel spins", "energy_meV_per_magnetic_atom": 0}, {"order": "spins opposed in 1/4 of the Fe–Fe pairs at 4.09 Å and half at 5.79 Å", "energy_meV_per_magnetic_atom": 91}, {"order": "spins opposed in half of the Fe–Fe pairs at 4.09 Å and all at 5.79 Å", "energy_meV_per_magnetic_atom": 140}, {"order": "spins opposed in 2/3 of the Fe–Fe pairs at 4.09 Å and none at 5.79 Å", "energy_meV_per_magnetic_atom": 149}]}, "structure": {"cell": {"a": 5.791}, "sites": [["Fe", "4a", 0, 0, 0], ["Ni", "4c", 0.25, 0.25, 0.25], ["Rh", "4d", 0.75, 0.75, 0.75], ["Cu", "4b", 0.5, 0.5, 0.5]], "relaxed_in": "r²SCAN", "starting_structure": "a calculated one from the Alexandria database"}, "ground_state": {"method": "r²SCAN", "program": "dft", "energy_above_hull_meV_per_atom": 61}, "notes_on_the_results": {"notes": ["By their coarse meshes of k-points, the list's energies can be several meV off.", "The polarisation is averaged over about 0.1 eV, and is negative since it favours the minority spin.", "This is the lowest state found from seven collinear starts. The list's distances and energies, per Fe or Ni atom, are from rougher runs with fewer k-points, on the structure relaxed from parallel spins. With the two compared states relaxed and with the full k-points, the best other state of short period (spins opposed in half of the pairs at 4.09 Å and all at 5.79 Å) lies 137 meV per Fe or Ni atom higher. An order that turns over less often, as with two layers up and two down, or unevenly, as with one spin in four, lies closer to parallel spins, at +91 meV per Fe or Ni atom in the rougher runs, but isn't counted as the best other state. The list leaves out further states, from +155 up."]}}